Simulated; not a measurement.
{"series": "recombinative desorption, as the crystal changes (reaction: CH₃* + H* → CH₄(g); face: (110); cover of the other sites: H; site: two bonded surface atoms)", "what_changes": "the crystal", "about": "These values are gathered from the members' own records, and the series may have further members that aren't given here. A pair of members is compared in the methods that have both. The methods disagree on it if two put it in opposite orders, each by more than any stated margin, and it's otherwise too close to tell if one is within that margin. Signs are counted likewise. A percentage is null where the mean size is within the margin. Agreement between methods doesn't show that they're right.", "quantities": [{"quantity": "the barrier from the lowest earlier minimum on the surface to the saddle, in eV", "methods_and_checks": ["Plane-wave PAW DFT on slabs in the DFT code, with no zero-point terms. A learned potential proposed the structures, r²SCAN+rVV10 converged them, and any other method is a single point on those. This sort of step missed our check against measurements. Against 6 measured barriers to the desorption of H₂ from Si, Ge and diamond, and of HCl and HBr from Ge, with zero-point terms added and the lowest of our mechanisms for each, r²SCAN+rVV10 was off by 0.33 eV on average (15% of their mean size), and too high in 4. On the same structures the error was 0.34 eV (15%) in HSE06-D3(BJ), 0.43 eV (19%) in rev-vdW-DF2, 0.49 eV (21%) in RPBE. Of 8 differences over 0.3 eV between those cases, r²SCAN+rVV10 had the right sign in 8, and was off by 0.63 eV (39%) on average. Most of the references rest on desorption peaks with an assumed prefactor, and are uncertain by about 15%. The largest misses, on diamond, are each for one mechanism. RPBE has no dispersion term, so can put a state that dispersion binds, as it does a large adsorbed molecule, far too high. The methods' agreement is therefore also counted without it. A value “on a cluster” is a hybrid's on the slab, corrected to the named method on a cluster that is cut from it, and so isn't independent of that hybrid's."], "members": [{"member": "Ge, at two bonded surface atoms (Ge–CH₃ and Ge–H)", "note": "Its own record lists a doubt.", "r²SCAN+rVV10": 2.55, "CCSD(T) on a cluster": 2.81, "HSE06-D3(BJ)": 2.61, "rev-vdW-DF2": 2.27, "RPBE": 2.33, "ωB97M-V on a cluster": 2.84}, {"member": "Si, at two bonded surface atoms (Si–CH₃ and Si–H)", "r²SCAN+rVV10": 2.98, "CCSD(T) on a cluster": 3.26, "HSE06-D3(BJ)": 3.0, "rev-vdW-DF2": 2.84, "RPBE": 2.87, "ωB97M-V on a cluster": 3.26}, {"member": "diamond, at two bonded surface atoms (C–CH₃ and C–H)", "note": "Only a part of the step has a saddle."}], "agreement": {"margin": 0.03, "all methods but CCSD(T) on a cluster and RPBE and ωB97M-V on a cluster": {"on_each_member's_sign": {"agree": 2, "disagree": 0}, "on_each_pair's_order": {"agree": 1, "disagree": 0}}, "all methods": {"on_each_member's_sign": {"agree": 2, "disagree": 0}, "on_each_pair's_order": {"agree": 1, "disagree": 0}}, "HSE06-D3(BJ) against r²SCAN+rVV10": {"on_each_member's_sign": {"agree": 2, "disagree": 0}, "on_each_pair's_order": {"agree": 1, "disagree": 0}, "mean_difference": 0.04, "mean_absolute_difference_as_percent_of_the_mean_size": 1.4, "mean_absolute_difference_in_changes_between_members_as_percent_of_their_mean_size": 9.3}, "rev-vdW-DF2 against r²SCAN+rVV10": {"on_each_member's_sign": {"agree": 2, "disagree": 0}, "on_each_pair's_order": {"agree": 1, "disagree": 0}, "mean_difference": -0.21, "mean_absolute_difference_as_percent_of_the_mean_size": 7.6, "mean_absolute_difference_in_changes_between_members_as_percent_of_their_mean_size": 32.6}, "CCSD(T) on a cluster against r²SCAN+rVV10": {"on_each_member's_sign": {"agree": 2, "disagree": 0}, "on_each_pair's_order": {"agree": 1, "disagree": 0}, "mean_difference": 0.27, "mean_absolute_difference_as_percent_of_the_mean_size": 9.8, "mean_absolute_difference_in_changes_between_members_as_percent_of_their_mean_size": 4.7}, "RPBE against r²SCAN+rVV10": {"on_each_member's_sign": {"agree": 2, "disagree": 0}, "on_each_pair's_order": {"agree": 1, "disagree": 0}, "mean_difference": -0.165, "mean_absolute_difference_as_percent_of_the_mean_size": 6.0, "mean_absolute_difference_in_changes_between_members_as_percent_of_their_mean_size": 25.6}, "ωB97M-V on a cluster against r²SCAN+rVV10": {"on_each_member's_sign": {"agree": 2, "disagree": 0}, "on_each_pair's_order": {"agree": 1, "disagree": 0}, "mean_difference": 0.285, "mean_absolute_difference_as_percent_of_the_mean_size": 10.3, "mean_absolute_difference_in_changes_between_members_as_percent_of_their_mean_size": 2.3}}}, {"quantity": "the largest rise on the whole way from the reactants to the products, any desorption included, in eV", "methods_and_checks": ["Plane-wave PAW DFT on slabs in the DFT code, with no zero-point terms. A learned potential proposed the structures, r²SCAN+rVV10 converged them, and any other method is a single point on those. This sort of step missed our check against measurements. Against 6 measured barriers to the desorption of H₂ from Si, Ge and diamond, and of HCl and HBr from Ge, with zero-point terms added and the lowest of our mechanisms for each, r²SCAN+rVV10 was off by 0.33 eV on average (15% of their mean size), and too high in 4. On the same structures the error was 0.34 eV (15%) in HSE06-D3(BJ), 0.43 eV (19%) in rev-vdW-DF2, 0.49 eV (21%) in RPBE. Of 8 differences over 0.3 eV between those cases, r²SCAN+rVV10 had the right sign in 8, and was off by 0.63 eV (39%) on average. Most of the references rest on desorption peaks with an assumed prefactor, and are uncertain by about 15%. The largest misses, on diamond, are each for one mechanism. RPBE has no dispersion term, so can put a state that dispersion binds, as it does a large adsorbed molecule, far too high. The methods' agreement is therefore also counted without it. A value “on a cluster” is a hybrid's on the slab, corrected to the named method on a cluster that is cut from it, and so isn't independent of that hybrid's."], "members": [{"member": "Ge, at two bonded surface atoms (Ge–CH₃ and Ge–H)", "note": "Its own record lists a doubt.", "r²SCAN+rVV10": 2.55, "CCSD(T) on a cluster": 2.81, "HSE06-D3(BJ)": 2.61, "rev-vdW-DF2": 2.27, "RPBE": 2.33, "ωB97M-V on a cluster": 2.84}, {"member": "Si, at two bonded surface atoms (Si–CH₃ and Si–H)", "r²SCAN+rVV10": 2.98, "CCSD(T) on a cluster": 3.26, "HSE06-D3(BJ)": 3.0, "rev-vdW-DF2": 2.84, "RPBE": 2.87, "ωB97M-V on a cluster": 3.26}, {"member": "diamond, at two bonded surface atoms (C–CH₃ and C–H)", "note": "Its own record lists a doubt. One of its bonds parts where no saddle was located, so its value may be too low.", "r²SCAN+rVV10": 2.89, "HSE06-D3(BJ)": 3.2, "rev-vdW-DF2": 2.97, "RPBE": 2.62, "ωB97M-V": 3.55}], "agreement": {"margin": 0.03, "all methods but CCSD(T) on a cluster and RPBE and ωB97M-V on a cluster": {"on_each_member's_sign": {"agree": 3, "disagree": 0}, "on_each_pair's_order": {"agree": 2, "disagree": 1}}, "all methods": {"on_each_member's_sign": {"agree": 3, "disagree": 0}, "on_each_pair's_order": {"agree": 2, "disagree": 1}}, "HSE06-D3(BJ) against r²SCAN+rVV10": {"on_each_member's_sign": {"agree": 3, "disagree": 0}, "on_each_pair's_order": {"agree": 2, "disagree": 1}, "mean_difference": 0.13, "mean_absolute_difference_as_percent_of_the_mean_size": 4.6, "mean_absolute_difference_in_changes_between_members_as_percent_of_their_mean_size": 67.4}, "rev-vdW-DF2 against r²SCAN+rVV10": {"on_each_member's_sign": {"agree": 3, "disagree": 0}, "on_each_pair's_order": {"agree": 2, "disagree": 1}, "mean_difference": -0.113, "mean_absolute_difference_as_percent_of_the_mean_size": 5.9, "mean_absolute_difference_in_changes_between_members_as_percent_of_their_mean_size": 83.7}, "RPBE against r²SCAN+rVV10": {"on_each_member's_sign": {"agree": 3, "disagree": 0}, "on_each_pair's_order": {"agree": 3, "disagree": 0}, "mean_difference": -0.2, "mean_absolute_difference_as_percent_of_the_mean_size": 7.1, "mean_absolute_difference_in_changes_between_members_as_percent_of_their_mean_size": 37.2}, "CCSD(T) on a cluster against r²SCAN+rVV10": {"on_each_member's_sign": {"agree": 2, "disagree": 0}, "on_each_pair's_order": {"agree": 1, "disagree": 0}, "mean_difference": 0.27, "mean_absolute_difference_as_percent_of_the_mean_size": 9.8, "mean_absolute_difference_in_changes_between_members_as_percent_of_their_mean_size": 4.7}, "ωB97M-V on a cluster against r²SCAN+rVV10": {"on_each_member's_sign": {"agree": 2, "disagree": 0}, "on_each_pair's_order": {"agree": 1, "disagree": 0}, "mean_difference": 0.285, "mean_absolute_difference_as_percent_of_the_mean_size": 10.3, "mean_absolute_difference_in_changes_between_members_as_percent_of_their_mean_size": 2.3}}}, {"quantity": "the reaction energy, in eV", "methods_and_checks": ["Plane-wave PAW DFT on slabs in the DFT code, with no zero-point terms. A learned potential proposed the structures, r²SCAN+rVV10 converged them, and any other method is a single point on those. This sort of step missed our check against measurements. Against 6 measured barriers to the desorption of H₂ from Si, Ge and diamond, and of HCl and HBr from Ge, with zero-point terms added and the lowest of our mechanisms for each, r²SCAN+rVV10 was off by 0.33 eV on average (15% of their mean size), and too high in 4. On the same structures the error was 0.34 eV (15%) in HSE06-D3(BJ), 0.43 eV (19%) in rev-vdW-DF2, 0.49 eV (21%) in RPBE. Of 8 differences over 0.3 eV between those cases, r²SCAN+rVV10 had the right sign in 8, and was off by 0.63 eV (39%) on average. Most of the references rest on desorption peaks with an assumed prefactor, and are uncertain by about 15%. The largest misses, on diamond, are each for one mechanism. RPBE has no dispersion term, so can put a state that dispersion binds, as it does a large adsorbed molecule, far too high. The methods' agreement is therefore also counted without it. A value “on a cluster” is a hybrid's on the slab, corrected to the named method on a cluster that is cut from it, and so isn't independent of that hybrid's."], "members": [{"member": "Ge, at two bonded surface atoms (Ge–CH₃ and Ge–H)", "note": "Its own record lists a doubt.", "r²SCAN+rVV10": 0.99, "CCSD(T) on a cluster": 1.07, "HSE06-D3(BJ)": 1.02, "rev-vdW-DF2": 0.59, "RPBE": 0.21, "ωB97M-V on a cluster": 1.09}, {"member": "Si, at two bonded surface atoms (Si–CH₃ and Si–H)", "r²SCAN+rVV10": 1.96, "CCSD(T) on a cluster": 1.95, "HSE06-D3(BJ)": 1.93, "rev-vdW-DF2": 1.73, "RPBE": 1.31, "ωB97M-V on a cluster": 2.0}, {"member": "diamond, at two bonded surface atoms (C–CH₃ and C–H)", "note": "Its own record lists a doubt.", "r²SCAN+rVV10": 1.93, "HSE06-D3(BJ)": 2.15, "rev-vdW-DF2": 1.86, "RPBE": 1.11, "ωB97M-V": 2.34}], "agreement": {"margin": 0.03, "all methods but CCSD(T) on a cluster and RPBE and ωB97M-V on a cluster": {"on_each_member's_sign": {"agree": 3, "disagree": 0}, "on_each_pair's_order": {"agree": 2, "disagree": 0, "too_close_to_tell": 1}}, "all methods": {"on_each_member's_sign": {"agree": 3, "disagree": 0}, "on_each_pair's_order": {"agree": 2, "disagree": 1}}, "HSE06-D3(BJ) against r²SCAN+rVV10": {"on_each_member's_sign": {"agree": 3, "disagree": 0}, "on_each_pair's_order": {"agree": 2, "disagree": 0, "too_close_to_tell": 1}, "mean_difference": 0.0733, "mean_absolute_difference_as_percent_of_the_mean_size": 5.7, "mean_absolute_difference_in_changes_between_members_as_percent_of_their_mean_size": 25.8}, "rev-vdW-DF2 against r²SCAN+rVV10": {"on_each_member's_sign": {"agree": 3, "disagree": 0}, "on_each_pair's_order": {"agree": 2, "disagree": 0, "too_close_to_tell": 1}, "mean_difference": -0.233, "mean_absolute_difference_as_percent_of_the_mean_size": 14.3, "mean_absolute_difference_in_changes_between_members_as_percent_of_their_mean_size": 34.0}, "RPBE against r²SCAN+rVV10": {"on_each_member's_sign": {"agree": 3, "disagree": 0}, "on_each_pair's_order": {"agree": 2, "disagree": 0, "too_close_to_tell": 1}, "mean_difference": -0.75, "mean_absolute_difference_as_percent_of_the_mean_size": 46.1, "mean_absolute_difference_in_changes_between_members_as_percent_of_their_mean_size": 17.5}, "CCSD(T) on a cluster against r²SCAN+rVV10": {"on_each_member's_sign": {"agree": 2, "disagree": 0}, "on_each_pair's_order": {"agree": 1, "disagree": 0}, "mean_difference": 0.035, "mean_absolute_difference_as_percent_of_the_mean_size": 3.1, "mean_absolute_difference_in_changes_between_members_as_percent_of_their_mean_size": 9.3}, "ωB97M-V on a cluster against r²SCAN+rVV10": {"on_each_member's_sign": {"agree": 2, "disagree": 0}, "on_each_pair's_order": {"agree": 1, "disagree": 0}, "mean_difference": 0.07, "mean_absolute_difference_as_percent_of_the_mean_size": 4.7, "mean_absolute_difference_in_changes_between_members_as_percent_of_their_mean_size": 6.2}}}]}